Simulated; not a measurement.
{"formula": "Ca2GaSbP", "space_group": "P2_1/m", "property": "optical response and colour of a metal", "method": {"name": "r²SCAN+rVV10", "program": "dft", "known_error": "In our tests on 21 metals, its reflectance near 633 nm missed the measured one by 4 percentage points in the median, but by 19 to 28 in copper, TiN and AuAl₂, and in an earlier test by 38 in VN."}, "notes": ["The spectrum is that of independent particles, without local fields or spin–orbit coupling. The free electrons' damping isn't calculated, but taken as 0.1 eV. The transitions between bands are smeared by 0.1 eV, and their lifetimes, which would smooth peaks and dips, are left out.", "A reflectance is a flat surface's at normal incidence, and the colour is that of its mirror reflection in daylight. They and ε are means over polarisations. The film is free-standing and has that mean ε, and the sunlight is AM1.5G. The sphere is far smaller than the wavelength, and a value for a range is a mean over photon energy.", "The lowest plasmon is taken as the first energy at which ε₁ rises through zero with an ε₂ under 2, or under 5 if that zero is sharp. The strongest peak of energy loss can lie far higher. Over 8 eV ε₁ often grazes zero, so the plasmon can be many eV wide, and another zero could have counted. Its energy hasn't been tested against measurement."], "values": {"unscreened_plasma_energy_of_free_electrons_eV": 2.12, "least_unscreened_plasma_energy_over_polarisations_eV": 1.49, "polarisation_of_plasmon_and_onset": "in the direction in which the crystal conducts best", "lowest_plasmon_eV": 13.53, "interband_onset_eV": null, "reflectance_percent": {"450 nm": 36, "550 nm": 34, "633 nm": 35, "650 nm": 35}, "permittivity_at_633_nm": {"ε1": 9.9, "ε2": 9.1}, "interband_ε2": {"0.5 eV": 2.8, "0.75 eV": 2.5, "1 eV": 2.3, "1.25 eV": 5.2, "1.5 eV": 6.4, "2 eV": 9.0, "3 eV": 9.9, "5 eV": 8.9}, "colour_CIELAB": {"L*": 65, "a*": 1, "b*": -1, "C*": 2}, "sunlight_absorbed_by_an_opaque_piece_percent": 66, "daylight_through_a_10_nm_film_percent": 42, "width_of_hyperbolic_range_eV": 0.04, "absorption_of_a_small_sphere_in_water_um2_per_um3": {"400 to 700 nm": 9.5, "700 to 1350 nm": 3.2}, "mean_interband_ε2_from_800_to_2500_nm": 3.8}, "structure": {"cell": {"a": 7.174, "b": 4.201, "c": 9.226, "beta": 106.69}, "sites": [["Ca", "2e", 0.2109, 0.25, 0.3914], ["Ca", "2e", 0.2184, 0.25, 0.9774], ["Ga", "2e", 0.4959, 0.25, 0.7846], ["Sb", "2e", 0.7281, 0.25, 0.3238], ["P", "2e", 0.8241, 0.25, 0.8186]], "relaxed_in": "r²SCAN+rVV10", "starting_structure": "a calculated one from the Alexandria database"}, "ground_state": {"method": "r²SCAN+rVV10", "program": "dft", "energy_above_hull_meV_per_atom": 120, "magnetic_order": "none"}, "notes_on_the_results": {"notes": ["The free electrons' plasma energy is 2.12 eV (2.7 along b, 2.0 perpendicular to the bc plane and 1.5 along c). The plasmon is given for light polarised in the direction in which the crystal conducts best. That polarisation's ε₁ first rises through zero at 0.74 eV, but with an ε₂ of 2.9 that is too damped to count as a plasmon. With such a loss a zero counts only if its width is under a fifth of its energy, and this one's width is 0.15 eV, which depends on the assumed damping. The lowest zero that is sharp, or has little loss, is the plasmon at 13.53 eV.", "Up to 8 eV, the mean ε₂ of the transitions between bands has local peaks of 13 at 3.5 eV and 11 at 4.7 eV. For light polarised in the direction in which the crystal conducts best, the ε₂ of the transitions between bands is already over 1 at 0.3 eV, the lowest energy that is looked at, so no onset is given. A clear window, in which it stays under 1 just above the plasmon, is looked for only where the plasmon lies under 5 eV.", "At 633 nm, by axis, ε is 5.9 + 5.1i at 11° from c, 10 + 10i at 28° from a and 13 + 12i along b. Depending on the polarisation, the reflectance runs from 25 to 41%, a contrast of 16 points.", "Between 0.5 and 5 eV, a small sphere of it in water absorbs with its most prominent peak at 0.67 eV, where its cross-section for each volume is 9.3 μm² per μm³ and ε is −3.3 + 3.4i for the polarisation that absorbs most. By 5 eV that cross-section has risen further, to 54. The sphere's plasmon needs ε₁ near −3.5 and a small ε₂.", "From 4.61 eV to 6.05 eV, ε₁ is negative for one polarisation and positive for another, and that is the widest of several such stretches. But to count as hyperbolic it has to be larger in size than ε₂ in both, and no such range is 0.05 eV wide. Within that stretch it comes nearest at 5.16 eV, where ε is −5.0 + 8.9i at 32° from a and 1.9 + 7.9i at 15° from c."]}, "run_times": {"this_property": ["r²SCAN+rVV10 single point with independent-particle optics (10 atoms, 240 k-points, 120-point k-mesh for the optics, 148 bands, k·p interpolation between the k-points): 39 s on 16 vCPUs (Intel Xeon)."]}}